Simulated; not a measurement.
{"formula": "In3GaAs4", "space_group": "P-43m", "property": "Raman spectrum", "method": {"name": "harmonic modes at Γ, from force constants by displacements in r²SCAN+rVV10, and Born charges and Raman tensors by perturbation theory in r²SCAN, with Placzek's formula for a powder's areas at 532 nm and 300 K, off resonance", "program": "The DFT code, with our own scripts for the modes, their symmetries and their areas", "known_error": "In our tests on 40 insulators, half of 110 measured Raman lines were met within 1.4%, and nine in ten within 7%."}, "notes": ["Strongest means of largest area. Widths aren't calculated, and a narrow line may stand taller.", "Only a few kinds of bond are examined in naming a mode's motion, so it may also stretch others."], "caution": "Some of these results are doubtful; see the notes after them.", "structure": {"cell": {"a": 5.973}, "sites": [["In", "3c", 0, 0.5, 0.5], ["Ga", "1a", 0, 0, 0], ["As", "4e", 0.2395, 0.2395, 0.2395]], "relaxed_in": "r²SCAN+rVV10", "starting_structure": "an ordered model of a disordered alloy, made by putting other elements into a structure from the Materials Project or the Crystallography Open Database and relaxing it with the learned potential PET-OMat"}, "values": {"lines_allowed_by_symmetry": 6, "strongest_line_cm-1": null, "strongest_line_percent_of_area": null, "strongest_line_efficiency_1e-9_per_cm_per_sr": null, "total_efficiency_1e-9_per_cm_per_sr": null, "lines": [{"frequency_cm-1": 62, "symmetry": "T2", "area_percent_of_strongest": null, "kinetic_energy_and_motion": "In 42%, As 33%, Ga 25%"}, {"frequency_cm-1": 185, "symmetry": "T2", "area_percent_of_strongest": null, "kinetic_energy_and_motion": "In 74%, Ga 19%"}, {"frequency_cm-1": 201, "symmetry": "A1", "area_percent_of_strongest": null, "kinetic_energy_and_motion": "As 100%"}, {"frequency_cm-1": 206, "symmetry": "E", "area_percent_of_strongest": null, "kinetic_energy_and_motion": "As 100%; stretches In–As"}, {"frequency_cm-1": 216, "symmetry": "T2", "area_percent_of_strongest": null, "kinetic_energy_and_motion": "As 68%, In 31%; stretches In–As"}, {"frequency_cm-1": 234, "symmetry": "T2", "area_percent_of_strongest": null, "kinetic_energy_and_motion": "As 50%, Ga 45%; stretches Ga–As"}], "optical_modes_by_where_symmetry_allows_them": {"Raman": "A1 + E", "Raman and infrared": "4T2", "neither Raman nor infrared": "2T1"}, "mean_electronic_permittivity": null}, "ground_state": {"method": "r²SCAN+rVV10", "program": "dft", "energy_above_hull_meV_per_atom": 15, "magnetic_order": "none"}, "notes_on_the_results": {"notes": ["In r²SCAN+rVV10 the crystal has almost no gap, so any laser would be in resonance.", "In r²SCAN+rVV10 the least direct gap is only 0.26 eV, under our limit of 0.3 eV, below which the response to a field may not be converged.", "In r²SCAN+rVV10 the least direct gap is only 0.26 eV, under our limit of 0.7 eV, below which a response of third order depends strongly on the gap, and may not be converged. So the lines' areas, the permittivity and any longitudinal frequency are unsettled, and nothing that rests on them counts as a value.", "By the unsettled areas, the line of largest area, at 234 cm⁻¹ and of symmetry T2, has an efficiency of 23191 × 10⁻⁹ per cm and steradian, and 42% of the area of all the transverse lines. Together, they have 54933 × 10⁻⁹ per cm and steradian.", "The line at 216 cm⁻¹ is 87% as strong as the strongest, so a small error could make them change places.", "With a least direct gap of only 0.26 eV in r²SCAN+rVV10, the Raman strengths are rough, and in our test a gap of 1.2 eV gave ZnO the wrong strongest line. They grow fast as a gap narrows, so any error in the gap shows in them, and a laser of 2.33 eV that is near the real gap, or above it, gives other strengths, by resonance.", "Polar modes are given at their transverse frequencies, with only the Raman area that is scattered within about 15 cm⁻¹ of those. Their longitudinal and oblique waves scatter at other frequencies, up to 251 cm⁻¹, and are left out of the lines, the total and the shares.", "A separate calculation of its harmonic spectrum, by frozen waves, found no imaginary mode at its own wavevectors.", "The remaining notes are on the crystal's structure and ground state.", "In r²SCAN+rVV10, a gap as narrow as this crystal's is often half the real one, or less."]}, "run_times": {"this_property": ["r²SCAN+rVV10 finite-difference Γ-point phonons with their ground state, 2 runs (8 atoms): 47 s (256 k-points) and 1.8 min (686 k-points) on 16 vCPUs (AMD EPYC).", "r²SCAN DFPT permittivity and Born charges with their ground state (8 atoms, 256 k-points, further k-points of its own for the field's response): 31 s on 16 vCPUs (AMD EPYC).", "r²SCAN DFPT Raman tensors and χ⁽²⁾ with their ground state (8 atoms, 4×4×4 k-mesh, 9×9×9 k-mesh for the density and further k-points of its own for the field's response): 4.1 min on 16 vCPUs (AMD EPYC).", "Together these used 1.9 vCPU-hours."]}}